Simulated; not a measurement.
{"formula": "Mg3Ni2Ag", "space_group": "P4/mmm", "property": "magnetic ground state among collinear orders", "method": {"name": "r²SCAN", "program": "dft", "known_error": "On metals of V to Ni other than oxides and halides in our tests, it told rightly whether a magnet has a net moment or is an antiferromagnet in 82 of 96, made strong magnets' net moments 14% too large on average, and gave moments to 13 of 22 that have no magnetic order. Its competing phases and elements may have used any of our builds. Put on one zero, their energies agreed within 0.13 meV per atom in nine of ten, but about one magnetic run in fifty ended in another state."}, "notes": ["The moments are spins alone, and a site's is that within a sphere whose radius is about 0.4 of its atom's shortest bond.", "Plain r²SCAN's moments in the antiferromagnetic metals that we tested were about right where the measured ones are large, but 1 to 2 μB too high where those are about 2 μB or less. Plain r²SCAN also gives moments, small or large, to many metals that have no magnetic order."], "caution": "Some of these results are doubtful; see the notes after them.", "structure": {"cell": {"a": 3.016, "c": 10.026}, "sites": [["Mg", "1a", 0, 0, 0], ["Mg", "2g", 0, 0, 0.3051], ["Ni", "2h", 0.5, 0.5, 0.1511], ["Ag", "1d", 0.5, 0.5, 0.5]], "relaxed_in": "r²SCAN", "starting_structure": "a calculated one from the Alexandria database"}, "values": {"magnetic_order": "antiferromagnetic", "kind_of_order_is_decided_in_this_method": false, "net_moment_μB_per_formula_unit": 0.0, "site_moments_μB": {"Ni": [0.29, -0.29]}, "list_of_orders": [{"order": "the ground state's order (spins opposed in 1/5 of the Ni–Ni pairs at 3.02 Å and all at 6.95 Å)", "energy_meV_per_magnetic_atom": -3.6}, {"order": "spins opposed in 1/5 of the Ni–Ni pairs at 3.02 Å and none at 6.95 Å", "energy_meV_per_magnetic_atom": -2.0}, {"order": "spins opposed in none of the Ni–Ni pairs at 3.02 Å and all at 6.95 Å", "energy_meV_per_magnetic_atom": -0.6}, {"order": "parallel spins", "energy_meV_per_magnetic_atom": 0}]}, "ground_state": {"method": "r²SCAN", "program": "dft", "energy_above_hull_meV_per_atom": 48}, "notes_on_the_results": {"notes": ["By their coarse meshes of k-points, the list's energies can be several meV off.", "The magnetic order is undecided, since the lowest states are too close to rank with confidence. One of them has a net moment of 0.3 μB per formula unit, and the values are for another. Spins are opposed in 1/5 of the Ni–Ni pairs at 3.02 Å and in half at 4.27 Å. The spins form alternating (001) layers, 3.0 to 7.0 Å apart. DFT often gives a metal weak moments that the real one lacks, so this one's may not be real.", "This is the lowest state found from 13 collinear starts. The list's distances and energies, per Ni, are from rougher runs with fewer k-points, on the structure relaxed from parallel spins. With the two compared states relaxed and with the full k-points, this state lies 3.8 meV per Ni below parallel spins. The list leaves out the state without moments, which lies at +3.0."]}}